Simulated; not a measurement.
{"series": "addition to dangling bonds, as the face changes (reaction: N₂(g) → N₂*; crystal: 4H-SiC; cover of the other sites: H; site: an atom of a step's edge and a top atom bonded to it)", "what_changes": "the face", "about": "These values are gathered from the members' own records, and the series may have further members that aren't given here. A pair of members is compared in the methods that have both. The methods disagree on it if two put it in opposite orders, each by more than any stated margin, and it's otherwise too close to tell if one is within that margin. Signs are counted likewise. A percentage is null where the mean size is within the margin. Agreement between methods doesn't show that they're right.", "quantities": [{"quantity": "the barrier from the lowest earlier minimum on the surface to the saddle, in eV", "methods_and_checks": ["Plane-wave PAW DFT on slabs in the DFT code, with no zero-point terms. A learned potential proposed the structures, r²SCAN+rVV10 converged them, and any other method is a single point on those. This sort of step missed our check against measurements. Against the measured activation energy of acetylene's sticking on Si(001), with zero-point terms added and the lowest of our mechanisms, r²SCAN+rVV10 was 0.50 eV too low (311% of its size). On the same structures the error was 0.48 eV (302%) in HSE06-D3(BJ), 0.41 eV (255%) in rev-vdW-DF2, 0.01 eV (6%) in RPBE. An apparent activation energy of sticking is only a rough measure of the saddle's energy from the gas. RPBE has no dispersion term, so can put a state that dispersion binds, as it does a large adsorbed molecule, far too high. The methods' agreement is therefore also counted without it."], "members": [{"member": "(000-1) with bilayer steps, at an atom of a step's edge and a top atom bonded to it (bare Si and bare C)", "r²SCAN+rVV10": 1.13, "HSE06-D3(BJ)": 1.25, "rev-vdW-DF2": 1.05, "RPBE": 1.29, "ωB97M-V": 1.53}, {"member": "(0001) with bilayer steps, at an atom of a step's edge and a top atom bonded to it (bare C and bare Si)", "r²SCAN+rVV10": 1.18, "HSE06-D3(BJ)": 1.28, "rev-vdW-DF2": 1.06, "RPBE": 1.24, "ωB97M-V": 1.55}], "agreement": {"margin": 0.03, "all methods but RPBE": {"on_each_member's_sign": {"agree": 2, "disagree": 0}, "on_each_pair's_order": {"agree": 0, "disagree": 0, "too_close_to_tell": 1}}, "all methods": {"on_each_member's_sign": {"agree": 2, "disagree": 0}, "on_each_pair's_order": {"agree": 0, "disagree": 1}}, "HSE06-D3(BJ) against r²SCAN+rVV10": {"on_each_member's_sign": {"agree": 2, "disagree": 0}, "on_each_pair's_order": {"agree": 0, "disagree": 0, "too_close_to_tell": 1}, "mean_difference": 0.11, "mean_absolute_difference_as_percent_of_the_mean_size": 9.5, "mean_absolute_difference_in_changes_between_members_as_percent_of_their_mean_size": 40.0}, "rev-vdW-DF2 against r²SCAN+rVV10": {"on_each_member's_sign": {"agree": 2, "disagree": 0}, "on_each_pair's_order": {"agree": 0, "disagree": 0, "too_close_to_tell": 1}, "mean_difference": -0.1, "mean_absolute_difference_as_percent_of_the_mean_size": 8.7, "mean_absolute_difference_in_changes_between_members_as_percent_of_their_mean_size": 80.0}, "ωB97M-V against r²SCAN+rVV10": {"on_each_member's_sign": {"agree": 2, "disagree": 0}, "on_each_pair's_order": {"agree": 0, "disagree": 0, "too_close_to_tell": 1}, "mean_difference": 0.385, "mean_absolute_difference_as_percent_of_the_mean_size": 33.3, "mean_absolute_difference_in_changes_between_members_as_percent_of_their_mean_size": 60.0}, "RPBE against r²SCAN+rVV10": {"on_each_member's_sign": {"agree": 2, "disagree": 0}, "on_each_pair's_order": {"agree": 0, "disagree": 1}, "mean_difference": 0.11, "mean_absolute_difference_as_percent_of_the_mean_size": 9.5, "mean_absolute_difference_in_changes_between_members_as_percent_of_their_mean_size": 200.0}}}, {"quantity": "the largest rise on the whole way from the reactants to the products, any desorption included, in eV", "methods_and_checks": ["Plane-wave PAW DFT on slabs in the DFT code, with no zero-point terms. A learned potential proposed the structures, r²SCAN+rVV10 converged them, and any other method is a single point on those. This sort of step missed our check against measurements. Against the measured activation energy of acetylene's sticking on Si(001), with zero-point terms added and the lowest of our mechanisms, r²SCAN+rVV10 was 0.50 eV too low (311% of its size). On the same structures the error was 0.48 eV (302%) in HSE06-D3(BJ), 0.41 eV (255%) in rev-vdW-DF2, 0.01 eV (6%) in RPBE. An apparent activation energy of sticking is only a rough measure of the saddle's energy from the gas. RPBE has no dispersion term, so can put a state that dispersion binds, as it does a large adsorbed molecule, far too high. The methods' agreement is therefore also counted without it."], "members": [{"member": "(000-1) with bilayer steps, at an atom of a step's edge and a top atom bonded to it (bare Si and bare C)", "r²SCAN+rVV10": 1.13, "HSE06-D3(BJ)": 1.25, "rev-vdW-DF2": 1.05, "RPBE": 1.4, "ωB97M-V": 1.53}, {"member": "(0001) with bilayer steps, at an atom of a step's edge and a top atom bonded to it (bare C and bare Si)", "r²SCAN+rVV10": 1.18, "HSE06-D3(BJ)": 1.28, "rev-vdW-DF2": 1.06, "RPBE": 1.36, "ωB97M-V": 1.55}], "agreement": {"margin": 0.03, "all methods but RPBE": {"on_each_member's_sign": {"agree": 2, "disagree": 0}, "on_each_pair's_order": {"agree": 0, "disagree": 0, "too_close_to_tell": 1}}, "all methods": {"on_each_member's_sign": {"agree": 2, "disagree": 0}, "on_each_pair's_order": {"agree": 0, "disagree": 1}}, "HSE06-D3(BJ) against r²SCAN+rVV10": {"on_each_member's_sign": {"agree": 2, "disagree": 0}, "on_each_pair's_order": {"agree": 0, "disagree": 0, "too_close_to_tell": 1}, "mean_difference": 0.11, "mean_absolute_difference_as_percent_of_the_mean_size": 9.5, "mean_absolute_difference_in_changes_between_members_as_percent_of_their_mean_size": 40.0}, "rev-vdW-DF2 against r²SCAN+rVV10": {"on_each_member's_sign": {"agree": 2, "disagree": 0}, "on_each_pair's_order": {"agree": 0, "disagree": 0, "too_close_to_tell": 1}, "mean_difference": -0.1, "mean_absolute_difference_as_percent_of_the_mean_size": 8.7, "mean_absolute_difference_in_changes_between_members_as_percent_of_their_mean_size": 80.0}, "ωB97M-V against r²SCAN+rVV10": {"on_each_member's_sign": {"agree": 2, "disagree": 0}, "on_each_pair's_order": {"agree": 0, "disagree": 0, "too_close_to_tell": 1}, "mean_difference": 0.385, "mean_absolute_difference_as_percent_of_the_mean_size": 33.3, "mean_absolute_difference_in_changes_between_members_as_percent_of_their_mean_size": 60.0}, "RPBE against r²SCAN+rVV10": {"on_each_member's_sign": {"agree": 2, "disagree": 0}, "on_each_pair's_order": {"agree": 0, "disagree": 1}, "mean_difference": 0.225, "mean_absolute_difference_as_percent_of_the_mean_size": 19.5, "mean_absolute_difference_in_changes_between_members_as_percent_of_their_mean_size": 180.0}}}, {"quantity": "the saddle's energy from the gas, in eV", "methods_and_checks": ["Plane-wave PAW DFT on slabs in the DFT code, with no zero-point terms. A learned potential proposed the structures, r²SCAN+rVV10 converged them, and any other method is a single point on those. This sort of step missed our check against measurements. Against the measured activation energy of acetylene's sticking on Si(001), with zero-point terms added and the lowest of our mechanisms, r²SCAN+rVV10 was 0.50 eV too low (311% of its size). On the same structures the error was 0.48 eV (302%) in HSE06-D3(BJ), 0.41 eV (255%) in rev-vdW-DF2, 0.01 eV (6%) in RPBE. An apparent activation energy of sticking is only a rough measure of the saddle's energy from the gas. RPBE has no dispersion term, so can put a state that dispersion binds, as it does a large adsorbed molecule, far too high. The methods' agreement is therefore also counted without it."], "members": [{"member": "(000-1) with bilayer steps, at an atom of a step's edge and a top atom bonded to it (bare Si and bare C)", "r²SCAN+rVV10": 0.96, "HSE06-D3(BJ)": 1.04, "rev-vdW-DF2": 0.9, "RPBE": 1.4, "ωB97M-V": 1.32}, {"member": "(0001) with bilayer steps, at an atom of a step's edge and a top atom bonded to it (bare C and bare Si)", "r²SCAN+rVV10": 0.92, "HSE06-D3(BJ)": 1.02, "rev-vdW-DF2": 0.87, "RPBE": 1.36, "ωB97M-V": 1.3}], "agreement": {"margin": 0.03, "all methods but RPBE": {"on_each_member's_sign": {"agree": 2, "disagree": 0}, "on_each_pair's_order": {"agree": 0, "disagree": 0, "too_close_to_tell": 1}}, "all methods": {"on_each_member's_sign": {"agree": 2, "disagree": 0}, "on_each_pair's_order": {"agree": 0, "disagree": 0, "too_close_to_tell": 1}}, "HSE06-D3(BJ) against r²SCAN+rVV10": {"on_each_member's_sign": {"agree": 2, "disagree": 0}, "on_each_pair's_order": {"agree": 0, "disagree": 0, "too_close_to_tell": 1}, "mean_difference": 0.09, "mean_absolute_difference_as_percent_of_the_mean_size": 9.6, "mean_absolute_difference_in_changes_between_members_as_percent_of_their_mean_size": 50.0}, "rev-vdW-DF2 against r²SCAN+rVV10": {"on_each_member's_sign": {"agree": 2, "disagree": 0}, "on_each_pair's_order": {"agree": 0, "disagree": 0, "too_close_to_tell": 1}, "mean_difference": -0.055, "mean_absolute_difference_as_percent_of_the_mean_size": 5.9, "mean_absolute_difference_in_changes_between_members_as_percent_of_their_mean_size": 25.0}, "ωB97M-V against r²SCAN+rVV10": {"on_each_member's_sign": {"agree": 2, "disagree": 0}, "on_each_pair's_order": {"agree": 0, "disagree": 0, "too_close_to_tell": 1}, "mean_difference": 0.37, "mean_absolute_difference_as_percent_of_the_mean_size": 39.4, "mean_absolute_difference_in_changes_between_members_as_percent_of_their_mean_size": 50.0}, "RPBE against r²SCAN+rVV10": {"on_each_member's_sign": {"agree": 2, "disagree": 0}, "on_each_pair's_order": {"agree": 1, "disagree": 0}, "mean_difference": 0.44, "mean_absolute_difference_as_percent_of_the_mean_size": 46.8, "mean_absolute_difference_in_changes_between_members_as_percent_of_their_mean_size": 0.0}}}, {"quantity": "the adsorption energy, in eV", "methods_and_checks": ["Plane-wave PAW DFT on slabs in the DFT code, with no zero-point terms. A learned potential proposed the structures, r²SCAN+rVV10 converged them, and any other method is a single point on those. This sort of step missed our check against measurements. Against the measured activation energy of acetylene's sticking on Si(001), with zero-point terms added and the lowest of our mechanisms, r²SCAN+rVV10 was 0.50 eV too low (311% of its size). On the same structures the error was 0.48 eV (302%) in HSE06-D3(BJ), 0.41 eV (255%) in rev-vdW-DF2, 0.01 eV (6%) in RPBE. An apparent activation energy of sticking is only a rough measure of the saddle's energy from the gas. RPBE has no dispersion term, so can put a state that dispersion binds, as it does a large adsorbed molecule, far too high. The methods' agreement is therefore also counted without it."], "members": [{"member": "(000-1) with bilayer steps, at an atom of a step's edge and a top atom bonded to it (bare Si and bare C)", "r²SCAN+rVV10": -0.17, "HSE06-D3(BJ)": -0.21, "rev-vdW-DF2": -0.15, "RPBE": 0.11, "ωB97M-V": -0.21}, {"member": "(0001) with bilayer steps, at an atom of a step's edge and a top atom bonded to it (bare C and bare Si)", "r²SCAN+rVV10": -0.25, "HSE06-D3(BJ)": -0.26, "rev-vdW-DF2": -0.19, "RPBE": 0.12, "ωB97M-V": -0.26}], "agreement": {"margin": 0.03, "all methods but RPBE": {"on_each_member's_sign": {"agree": 2, "disagree": 0}, "on_each_pair's_order": {"agree": 1, "disagree": 0}}, "all methods": {"on_each_member's_sign": {"agree": 0, "disagree": 2}, "on_each_pair's_order": {"agree": 0, "disagree": 0, "too_close_to_tell": 1}}, "HSE06-D3(BJ) against r²SCAN+rVV10": {"on_each_member's_sign": {"agree": 2, "disagree": 0}, "on_each_pair's_order": {"agree": 1, "disagree": 0}, "mean_difference": -0.025, "mean_absolute_difference_as_percent_of_the_mean_size": 11.9, "mean_absolute_difference_in_changes_between_members_as_percent_of_their_mean_size": 37.5}, "rev-vdW-DF2 against r²SCAN+rVV10": {"on_each_member's_sign": {"agree": 2, "disagree": 0}, "on_each_pair's_order": {"agree": 1, "disagree": 0}, "mean_difference": 0.04, "mean_absolute_difference_as_percent_of_the_mean_size": 19.0, "mean_absolute_difference_in_changes_between_members_as_percent_of_their_mean_size": 50.0}, "ωB97M-V against r²SCAN+rVV10": {"on_each_member's_sign": {"agree": 2, "disagree": 0}, "on_each_pair's_order": {"agree": 1, "disagree": 0}, "mean_difference": -0.025, "mean_absolute_difference_as_percent_of_the_mean_size": 11.9, "mean_absolute_difference_in_changes_between_members_as_percent_of_their_mean_size": 37.5}, "RPBE against r²SCAN+rVV10": {"on_each_member's_sign": {"agree": 0, "disagree": 2}, "on_each_pair's_order": {"agree": 0, "disagree": 0, "too_close_to_tell": 1}, "mean_difference": 0.325, "mean_absolute_difference_as_percent_of_the_mean_size": 154.8, "mean_absolute_difference_in_changes_between_members_as_percent_of_their_mean_size": 112.5}}}, {"quantity": "the reaction energy, in eV", "methods_and_checks": ["Plane-wave PAW DFT on slabs in the DFT code, with no zero-point terms. A learned potential proposed the structures, r²SCAN+rVV10 converged them, and any other method is a single point on those. This sort of step missed our check against measurements. Against the measured activation energy of acetylene's sticking on Si(001), with zero-point terms added and the lowest of our mechanisms, r²SCAN+rVV10 was 0.50 eV too low (311% of its size). On the same structures the error was 0.48 eV (302%) in HSE06-D3(BJ), 0.41 eV (255%) in rev-vdW-DF2, 0.01 eV (6%) in RPBE. An apparent activation energy of sticking is only a rough measure of the saddle's energy from the gas. RPBE has no dispersion term, so can put a state that dispersion binds, as it does a large adsorbed molecule, far too high. The methods' agreement is therefore also counted without it."], "members": [{"member": "(000-1) with bilayer steps, at an atom of a step's edge and a top atom bonded to it (bare Si and bare C)", "r²SCAN+rVV10": 0.85, "HSE06-D3(BJ)": 0.83, "rev-vdW-DF2": 0.77, "RPBE": 1.3, "ωB97M-V": 1.08}, {"member": "(0001) with bilayer steps, at an atom of a step's edge and a top atom bonded to it (bare C and bare Si)", "r²SCAN+rVV10": 0.84, "HSE06-D3(BJ)": 0.83, "rev-vdW-DF2": 0.76, "RPBE": 1.31, "ωB97M-V": 1.09}], "agreement": {"margin": 0.03, "all methods but RPBE": {"on_each_member's_sign": {"agree": 2, "disagree": 0}, "on_each_pair's_order": {"agree": 0, "disagree": 0, "too_close_to_tell": 1}}, "all methods": {"on_each_member's_sign": {"agree": 2, "disagree": 0}, "on_each_pair's_order": {"agree": 0, "disagree": 0, "too_close_to_tell": 1}}, "HSE06-D3(BJ) against r²SCAN+rVV10": {"on_each_member's_sign": {"agree": 2, "disagree": 0}, "on_each_pair's_order": {"agree": 0, "disagree": 0, "too_close_to_tell": 1}, "mean_difference": -0.015, "mean_absolute_difference_as_percent_of_the_mean_size": 1.8, "mean_absolute_difference_in_changes_between_members_as_percent_of_their_mean_size": null}, "rev-vdW-DF2 against r²SCAN+rVV10": {"on_each_member's_sign": {"agree": 2, "disagree": 0}, "on_each_pair's_order": {"agree": 0, "disagree": 0, "too_close_to_tell": 1}, "mean_difference": -0.08, "mean_absolute_difference_as_percent_of_the_mean_size": 9.5, "mean_absolute_difference_in_changes_between_members_as_percent_of_their_mean_size": null}, "ωB97M-V against r²SCAN+rVV10": {"on_each_member's_sign": {"agree": 2, "disagree": 0}, "on_each_pair's_order": {"agree": 0, "disagree": 0, "too_close_to_tell": 1}, "mean_difference": 0.24, "mean_absolute_difference_as_percent_of_the_mean_size": 28.4, "mean_absolute_difference_in_changes_between_members_as_percent_of_their_mean_size": null}, "RPBE against r²SCAN+rVV10": {"on_each_member's_sign": {"agree": 2, "disagree": 0}, "on_each_pair's_order": {"agree": 0, "disagree": 0, "too_close_to_tell": 1}, "mean_difference": 0.46, "mean_absolute_difference_as_percent_of_the_mean_size": 54.4, "mean_absolute_difference_in_changes_between_members_as_percent_of_their_mean_size": null}}}]}